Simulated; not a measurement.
{"formula": "K3GdF6", "space_group": "P2_1/c", "property": "the optical frequencies, with the atoms that move in each", "method": {"name": "lattice dynamics at Γ, starting from the crystal as relaxed in rVV10", "program": "VASP 6.6.1", "run_in": "rVV10", "as_run": ["VASP calculated the vibrations at Γ from displacements in rVV10, for the relaxed crystal, in its magnetic order."], "in_general": "The harmonic frequencies at the zone centre of the primitive cell are calculated in the ground state's own method and magnetic order, for a metal or an insulator. They leave out the longitudinal shift, anharmonicity and the rest of the zone, so they can't show that a crystal is stable. Against 15 or more crystals' measurements, r²SCAN's and HSE06's highest frequency was typically 2 or 3% off, more if soft. Our DFT code gives the force constants, or VASP the forces on displaced atoms, from which our own scripts take them. The scripts impose the crystal's symmetry and the acoustic sum rule, and find the modes."}, "notes": ["VASP calculated the vibrations at Γ from displacements in rVV10, for the relaxed crystal, in its magnetic order."], "structure": {"cell": {"a": 6.335, "b": 6.621, "c": 10.852, "beta": 124.03}, "sites": [["K", "2a", 0, 0, 0], ["K", "4e", 0.2214, 0.0574, 0.7425], ["Gd", "2d", 0.5, 0, 0.5], ["F", "4e", 0.1604, 0.1805, 0.4455], ["F", "4e", 0.2463, 0.7266, 0.4199], ["F", "4e", 0.3996, 0.0675, 0.2708]], "relaxed_in": "rVV10", "starting_structure": "a calculated one from the Materials Project"}, "values": {"lowest_optical_vibration_at_Γ_in_cm⁻¹": 26, "highest_vibration_at_Γ_without_the_longitudinal_shift_in_cm⁻¹": 449}, "notes_on_the_results": {"notes": ["Optical vibrations at Γ in cm⁻¹, each with the element that has the largest share of its kinetic energy: 26 (47% F), 37 (52% F), 56 (79% F), 56 (63% F), 61 (58% Gd), 69 (35% Gd), 74 (82% F), 75 (65% K), 84 (64% F), 88 (56% K), 102 (57% F), 103 (61% F), 105 (66% K), 105 (84% K), 109 (50% F), 109 (61% K), 119 (57% F), 122 (52% K), 124 (50% K), 132 (58% K), 132 (41% F), 136 (65% F), 144 (43% K), 149 (56% F), 150 (78% K), 154 (59% K), 156 (51% K), 158 (60% K), 160 (64% F), 168 (48% K), 173 (52% F), 180 (76% K), 188 (71% F), 191 (68% F), 197 (84% F), 205 (55% K), 208 (96% F), 212 (52% F), 213 (86% F), 215 (83% F), 216 (98% F), 218 (52% F), 224 (87% F), 235 (71% F), 237 (99% F), 342 (86% F), 346 (85% F), 348 (85% F), 351 (100% F), 360 (83% F), 361 (100% F), 362 (100% F), 368 (85% F), 374 (83% F), 385 (99% F), 445 (100% F), 449 (100% F). In a polar crystal these are the transverse frequencies.", "Each element's frequency in cm⁻¹, if one of its atoms moved in every primitive cell, all in step, with the other atoms held, as a root mean square over sites and directions: K 142, Gd 168 and F 248. The root mean square of all the frequencies at Γ, with the three acoustic ones as zero, is 214 cm⁻¹."]}, "run_times": {"this_calculation": ["VASP, rVV10 forces in one displaced cell for Γ phonons, 30 runs (20 atoms, 24 k-points, spin-polarised): 6.6 to 16 min each on 16 vCPUs, summing to 4.8 h."]}}